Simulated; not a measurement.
{"formula": "InSb", "space_group": "P6_3mc", "property": "point defect", "of": {"defect": "interstitial H"}, "method": {"name": "r²SCAN+rVV10 supercell at one k-point, searched from several starting structures in PBEsol, corrected for its size, and set against HSE06's band edges", "program": "VASP 6.6.1, with our DFT code for the band edges and the permittivity, and pydefect 0.10.1 for the correction", "known_error": "Hydrogen's levels were 0.07 eV from measured ones on average in eight semiconductors; formation energies were 0.5 eV off for Schottky and Frenkel pairs, nearly all in halides, and a like calculation of neutral oxygen vacancies was 0.8 eV off."}, "notes": ["Charges from +1 to −1 were calculated, in a supercell of 48 atoms whose images lie 11.9 Å apart. There, at one mean-value k-point, away from Γ, VASP relaxed twelve defect structures with PBEsol, and then, with r²SCAN+rVV10, the best at each charge that the defect held. A relaxation stops, often at its first step in the second functional, once it is predicted to gain under 4 meV more in the first or 8 meV in the second, and that gain is counted. One that runs out of steps may have up to 50 meV left. The size correction (after Kumagai and Oba) uses a static permittivity of 14.0 to 15.3 by axis, from our DFT code's perturbation theory with r²SCAN. That functional gives this crystal a direct gap of only 0.14 eV, so the permittivity is a rough one, from a coarse k-mesh that avoids the points of high symmetry.", "H₂ is taken as no richer than at 1000 K and 1 bar, and all else is at 0 K.", "The remaining notes are on the crystal's structure and ground state.", "A real form can lie above another if it is made at high pressure or temperature. DFT can also misrank two forms, as r²SCAN puts rutile above anatase, and hcp Co above bcc.", "With spin–orbit coupling a gap in r²SCAN+rVV10 is usually too narrow, so it needn't be nearer the real one than the gap without."], "caution": "Some of these results are doubtful; see the notes after them.", "values": {"host_band_gap_eV": 0.37, "stable_charges": [1, 0], "transition_levels": [{"charges": "+1/0", "above_valence_band_eV": 0.37, "below_conduction_band_eV": 0.0, "kind": "shallow donor"}], "formation_energy_with_fermi_level_at_valence_band_top_eV": {"+1": 1.58, "0": 1.95, "-1": 2.32}, "formation_energy_with_fermi_level_in_mid_gap_eV": 1.76, "growth_for_these_energies": {"favours_the_defect": "most", "chemical_potentials_from_elements_at_0_K_eV": {"H": -0.71}, "in_equilibrium_with": ["H₂ gas at 1000 K and 1 bar"]}}, "structure": {"cell": {"a": 4.597, "c": 7.575}, "sites": [["In", "2b", "1/3", "2/3", 0], ["Sb", "2b", "1/3", "2/3", 0.3737]], "relaxed_in": "r²SCAN+rVV10", "starting_structure": "a calculated one from the Materials Project"}, "ground_state": {"method": "r²SCAN+rVV10", "program": "our DFT code", "energy_above_hull_meV_per_atom": 9, "magnetic_order": "none"}, "notes_on_the_results": {"notes": ["Aligned by the mean electrostatic potential, HSE06's valence-band top lies 0.12 eV below r²SCAN+rVV10's, and its conduction-band bottom 0.11 eV above r²SCAN+rVV10's, whose gap is 0.13 eV with the supercell's settings. Spin–orbit coupling is left out, and may narrow that gap by up to a few tenths of an eV. Unless it is said below, a deep level stays put while those edges move, so its depth changes by that edge's shift.", "The level (+1/0) is shallow: no deeper state of its electron was found by a search that began in PBEsol, and a hydrogen-like model with a calculated band mass of 0.047 free-electron masses binds it by under 0.01 eV. No negative state was found to be stable in the gap (though −1 misses by only 0.01 eV).", "At a charge of +1, it has 1 Sb at 1.75 Å and 1 In at 2.08 Å.", "At a charge of −1 it or the atoms near it can rearrange, but the best such structure that was found misses being stable by 0.01 eV where it comes nearest: it has 1 In at 1.83 Å, and one In atom has moved 1.1 Å towards it.", "With so narrow a gap in r²SCAN the bands are far from parabolic, so the band mass is rough, and so is a shallow level's depth. Only the nearest neighbours are listed, so longer bonds may be left out.", "The remaining notes are on the crystal's structure and ground state.", "The crystal lies 9 meV per atom above another structure of this formula, a measured one (COD 9008853) in space group F-43m.", "In r²SCAN+rVV10, a gap as narrow as this crystal's is often half the real one, or less."]}, "run_times": {"this_property": ["Our DFT code, r²SCAN single point, 2 runs (4 atoms): 12 s (75 k-points) and 14 s (320 k-points) on 4 vCPUs (Intel Xeon).", "Our DFT code, r²SCAN single point with band energies, 3 runs (4 atoms, 196 k-points): from 5 s (bands at 4 k-points) to 25 s (bands at 90 k-points) on 4 vCPUs, summing to 43 s.", "Our DFT code, HSE06 single point (4 atoms, 144 k-points): 15 s on 16 vCPUs (AMD EPYC).", "Our DFT code, HSE06 single point with band energies, 2 runs (4 atoms, 144 k-points, bands at 3 k-points): 29 to 39 s each on 16 vCPUs.", "Our DFT code, r²SCAN DFPT permittivity and Born charges with their ground state (4 atoms, 75 k-points): 98 s on 4 vCPUs (AMD EPYC).", "Our DFT code, r²SCAN DFPT Γ-point phonons with their ground state (4 atoms, 75 k-points): 3.7 min on 4 vCPUs (AMD EPYC).", "pydefect, finite-size charge corrections, 12 runs: 2 to 3 s each on 4 vCPUs, summing to 26 s.", "Its runs, timed or not, include those on the perfect crystal, and any on an element, but not those behind its hull of competing phases."]}}